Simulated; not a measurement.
{"formula": "Mn2PtN", "space_group": "Pmmn", "property": "orbital make-up of the electronic states", "method": {"name": "r²SCAN, with Löwdin's projections of the states", "program": "our DFT code", "known_error": "In our tests on 61 crystals, our DFT code and VASP agreed within 0.05 eV on a centre and 1 point on a share nine times in ten, but another choice of orbitals often changes a share by 10 to 60% of itself, and typically moves a centre by 0.1 eV, or by 0.3 for an early metal's d and 0.7 for a metal's p."}, "notes": ["Our DFT code projects the states on free atoms' orbitals, made orthogonal by Löwdin's method, and our own script averages over energy, so counts and shares are approximate.", "A shell's centre is the mean energy of the middle 80% of its filled states, over all its element's atoms, and its marks are the means around their 10% and 90% points. Its count includes its share of the bonds, so a formally empty shell has one too.", "What a shell has below the lowest energy that is counted, as in the 2s bands of N, O and F, is left out, so its count can be short.", "Energies are from the Fermi level, and states are counted down to −12 eV. A shell may have gaps between its marks, so its centre is a mean and needn't be a level. Weight in a distant band can pull a mark far out, and the centre too.", "Densities of states are of both spins, and are converged to about 5%, except beside narrow peaks and in dips. Those at the Fermi level are averaged over about 0.1 eV, so beside a steep edge they take in its tail.", "The rest of the states lies in shells that aren't named, such as most elements' outer s, or in no orbital, as between the atoms. Most metals' empty p shells aren't projected on, so their neighbours' counts and shares take in part of that weight.", "These states are calculated without spin–orbit coupling, which would split Pt 5d.", "The remaining notes are on the crystal's structure and ground state.", "r²SCAN can give a metal moments that are too large, or that the real one lacks, and can choose the wrong order.", "r²SCAN's large moments on Mn made several metals' volumes over 5% too large in our tests."], "caution": "The crystal's structure or ground state is in some doubt; see the notes after the results.", "values": {"filled_shells": {"Mn 3d": {"electrons_per_atom": 5.4, "centre_eV": -3.38, "lower_mark_eV": -6.1, "upper_mark_eV": -1.3}, "Pt 5d": {"electrons_per_atom": 9.1, "centre_eV": -3.27, "lower_mark_eV": -5.4, "upper_mark_eV": -1.1}, "N 2p": {"electrons_per_atom": 4.4, "centre_eV": -5.44, "lower_mark_eV": -7.6, "upper_mark_eV": -1.8}}, "states_at_the_fermi_level_per_eV_per_atom": 0.3, "mean_states_per_eV_per_atom_in_ranges_from_the_fermi_level": {"−1.5 to 0 eV": 0.57, "−0.3 to 0 eV": 0.36, "0 to 0.3 eV": 0.37, "0 to 1.5 eV": 0.44}, "shares_at_the_fermi_level_percent": {"Mn 3d": 47, "Pt 5d": 20, "N 2p": 17, "the rest": 16}, "states_at_the_fermi_level_per_eV_per_atom_of_its_element": {"Mn 3d": 0.28, "Pt 5d": 0.24, "N 2p": 0.2}}, "structure": {"origin_choice": 2, "cell": {"a": 2.867, "b": 4.029, "c": 8.396}, "sites": [["Mn", "2a", 0.25, 0.25, 0.0859], ["Mn", "2a", 0.25, 0.25, 0.7301], ["Pt", "2a", 0.25, 0.25, 0.4076], ["N", "2b", 0.25, 0.75, 0.089]], "relaxed_in": "r²SCAN", "starting_structure": "a calculated one from the Alexandria database"}, "ground_state": {"method": "r²SCAN", "program": "our DFT code", "energy_above_hull_meV_per_atom": 110, "magnetic_order": "antiferromagnetic"}, "notes_on_the_results": {"notes": ["Within 1.5 eV of the Fermi level the density of states, per eV and atom and averaged over about 0.1 eV, is highest (0.95) at −1.45 eV. Within 1.5 eV of the Fermi level it is lowest (0.30) at the Fermi level.", "The remaining notes are on the crystal's structure and ground state.", "In its magnetic order, a distortion strains the crystal by up to 1.7% and shifts atoms by up to 0.02 Å, which is averaged out in the structure that is given."]}, "run_times": {"this_property": ["Our DFT code, r²SCAN single point with density of states (16 atoms, 270 k-points, 1,536-point k-mesh for the density of states, spin-polarised): 2.0 min on 16 vCPUs (AMD EPYC)."]}}